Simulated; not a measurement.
{"formula": "CsSc(SeO3)2", "space_group": "Pnma", "property": "relaxed structure and ground state", "method": {"name": "RPBE", "program": "dft", "in_general": "The crystal is relaxed with density functional theory in a plane-wave PAW code, using RPBE, a GGA functional, with spin. DFT starts from a learned potential's guess (PET-MAD or PET-OMat) where that lies near the starting structure, and from the starting structure too where the guess goes far. A few collinear magnetic orders are tried wherever a moment survives, and the relaxation keeps the starting symmetry unless such an order lowers it. All this is at 0 K, for perfectly ordered crystals, without zero-point energy, spin–orbit coupling, a Hubbard U or long-range dispersion forces."}, "values": {"volume_Å3_per_atom": 19.9, "density_g_per_cm3": 3.6, "formation_energy_eV_per_atom": -1.612, "band_gap_eV": 4.11, "least_direct_gap_eV": 4.11, "magnetic_order": "none"}, "structure": {"cell": {"a": 18.509, "b": 5.739, "c": 7.494}, "sites": [["Cs", "4c", 0.0957, 0.25, 0.1169], ["Sc", "4c", 0.3683, 0.25, 0.1065], ["Se", "4c", 0.0355, 0.25, 0.6], ["Se", "4c", 0.2449, 0.25, 0.5125], ["O", "4c", 0.3006, 0.25, 0.3283], ["O", "4c", 0.4424, 0.25, 0.8738], ["O", "8d", 0.0614, 0.0135, 0.73], ["O", "8d", 0.189, 0.0166, 0.4677]], "relaxed_in": "RPBE", "starting_structure": "a measured one from the Crystallography Open Database", "before_relaxation": {"space_group": "Pnma", "cell": {"a": 17.48, "b": 5.604, "c": 6.992}, "sites": [["Cs", "4c", 0.1062, 0.25, 0.1306], ["Sc", "4c", 0.3698, 0.25, 0.1471], ["Se", "4c", 0.0311, 0.25, 0.6101], ["Se", "4c", 0.2518, 0.25, 0.5848], ["O", "4c", 0.3151, 0.25, 0.407], ["O", "4c", 0.4344, 0.25, 0.8851], ["O", "8d", 0.0524, 0.0128, 0.7529], ["O", "8d", 0.1965, 0.0184, 0.5241]]}}, "measured": ["Measured at 298 K: a = 17.480 Å, b = 5.604 Å and c = 6.992 Å (Song and Ok, Inorganic Chemistry, 2015; COD 4342921). The relaxed volume is 16.2% larger. In the measured cell, the relaxed fractional coordinates put the farthest atom 0.61 Å from its measured place. One Cs atom's 12 nearest O in the measured crystal lie at a mean of 3.42 Å, and in the relaxed one the same atoms lie at a mean of 3.69 Å. Either the calculation or the measurement may be at fault, since published coordinates are often much less sure than the cell."], "notes_on_the_results": {"notes": ["Relaxed CsSc(SeO₃)₂: space group Pnma, 40 atoms in the primitive cell, 19.90 Å³ per atom, 3.60 g/cm³", "Neighbours: Cs has 8 O at 3.26 to 3.53 Å and 1 Se at 3.79 Å [2 more Se at 4.03 to 4.05 Å]. Sc has 6 O at 2.08 to 2.22 Å [ScO₆ octahedron, angles 86 to 95°]. Se1 has 3 O (1 at 1.73 and 2 at 1.74 Å) and 1 Cs at 3.79 Å. Se2 has 3 O (1 at 1.72 and 2 at 1.73 Å) [SeO₃ trigonal pyramid]. O1 has 1 Se at 1.72 Å and 1 Sc at 2.08 Å (Se–O–Sc 180°). O2 and O3 have 1 Se at 1.73 to 1.74 Å, 1 Sc at 2.20 to 2.22 Å (Se–O–Sc 118 to 122°) and 2 Cs at 3.26 to 3.53 Å. O4 has 1 Se at 1.73 Å, 1 Sc at 2.13 Å (Se–O–Sc 139°) and 1 Cs at 3.42 Å.", "DFT ends in this structure from a learned potential's guess, which lay near the starting structure.", "Formation energy: −1.612 eV per atom, from bcc Cs (space group Im-3m), hcp Sc (space group P6_3/mmc, ferromagnetic in RPBE, unlike the real metal), trigonal Se (space group P3_121) and O₂ molecules.", "Magnetism: no moments survive from a start with parallel spins.", "Band gap (RPBE): 4.11 eV, direct, at Γ. The conduction bands are as low at a point near k = (0, 0, 0.2), to within 0.01 eV. Here k is in the reciprocal axes of the conventional cell."]}, "run_times": {"this_calculation": ["The learned potential PET-MAD, first guess at the structure, which DFT may not use (40 atoms): 14 s on 4 vCPUs (AMD EPYC).", "RPBE single point (40 atoms, 16 k-points, spin-polarised): 1.7 min on 4 vCPUs (Intel Xeon).", "RPBE single point (40 atoms, 60 k-points): 14 s on 16 vCPUs (AMD EPYC).", "RPBE relaxation, 2 runs (40 atoms): 10 s (12 k-points, 2 steps) and 30 s (16 k-points, 9 steps) on 16 vCPUs (AMD EPYC).", "RPBE single point with band energies, 3 runs (40 atoms, 12 k-points): from 10 s (bands at 17 k-points) to 15 s (bands at 32 k-points) on 16 vCPUs (AMD EPYC), summing to 38 s.", "Together these used 32 vCPU-minutes."]}}